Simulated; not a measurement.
{"formula": "LaPt2Al", "space_group": "P6_3/mmc", "property": "Bader charges", "method": {"name": "r²SCAN, with Bader's analysis of the density", "program": "our DFT code", "known_error": "In our tests on over 100 crystals, our DFT code's and VASP's mean charges of an element differed by 0.01 e in the median, and by about 0.3 e at most, in perchlorates, where our DFT code's match a calculation with all the electrons."}, "notes": ["A Bader charge is not an oxidation state: in a salt it's usually smaller, and in an alloy it also counts how the atoms share the space.", "Our own script averages the atoms' charges, and gives any maximum of the density on a bond between two like atoms of a non-metal or metalloid to those atoms.", "Electrons between the atoms, as in an electride, count as an atom's unless the density has a maximum there.", "The values leave out spin–orbit coupling."], "caution": "The crystal's structure or ground state is in some doubt; see the notes after the results.", "structure": {"cell": {"a": 4.353, "c": 10.157}, "sites": [["La", "2c", "1/3", "2/3", 0.25], ["Pt", "4f", "1/3", "2/3", 0.5649], ["Al", "2a", 0, 0, 0]], "relaxed_in": "r²SCAN", "starting_structure": "a calculated one from the Alexandria database"}, "values": {"mean_charges_e": {"La": 1.65, "Pt": -1.76, "Al": 1.87}, "mean_basin_volumes_Å3": {"La": 21.4, "Pt": 27.0, "Al": 7.9}}, "ground_state": {"method": "r²SCAN", "program": "our DFT code", "energy_above_hull_meV_per_atom": 35, "magnetic_order": "none"}, "notes_on_the_results": {"notes": ["The remaining notes are on the crystal's structure and ground state.", "The crystal lies 35 meV per atom above another structure of this formula, one from OQMD in space group Pnma."]}, "run_times": {"this_property": ["Our DFT code, r²SCAN single point with Bader charges (8 atoms, 720 k-points): 21 s on 4 vCPUs (Intel Xeon)."]}}